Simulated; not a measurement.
{"material": "amorphous SiO₂/largely crystalline HfO₂ with an oxide layer of 75% Lu and 25% Ba", "family": "dipole layers between amorphous silica and largely crystalline hafnia", "design": {"dopant": "Lu", "codopant": "Ba", "share": 25}, "added_cations_1e14_per_cm2": {"Ba": 1.81, "Lu": 5.44}, "method": "Learned potentials made this structure. NEP89 quenched the two films, and PET-MAD relaxed them, and then, with every mass set to 25 u, melted the middle of the stack at 5000 K, held it at 3200 K for 4.5 ps, cooled it to 1400 K in 9 ps and then to 100 K, and relaxed it. r²SCAN at 500 eV (PAW, Γ point, dipole correction) then relaxed it for up to 12 steps, towards 0.12 eV/Å. Atoms tagged 0 stayed where the potentials put them, and those tagged 2 moved as one body. The undoped stacks' and crystalline oxides' values were calculated beforehand in the DFT code, with the same PAW files. A threshold shift is the vacuum step of a blank, which is the same stack with a layer of HfO₂, less this stack's.", "check_against_measurements": "This method missed its check: for six elements, differences between mean shifts were 0.32 V off, where 0.25 was allowed and predicting no change gives 0.44. That supports a large change's direction, and not its size. The other quantities are unchecked. No measured shift was compared for Ba. No measured shift was compared for Lu.", "limits": "There is no silicon channel, gate metal or fixed charge, and the layer was put at the interface by hand. The potentials have no explicit long-range electrostatics. PET-MAD's energies favour large dipoles more than r²SCAN's do, so it probably exaggerates differences between layers. The slab's free faces can set its gap. The melt's height is fixed by an assumed volume for each oxide, which the added thickness mostly repeats.", "note": "This is one small glass. Its step scatters from glass to glass by 0.6 to 1.2 V, depending on the layer, so only the mean of many is a prediction. A state's shares are as the DFT code divides it among the atoms, and another division would give other shares.", "zero_of_the_shifts": "The blank only adds HfO₂ to HfO₂, which should shift nothing, yet its vacuum step lies 0.26 ± 0.05 V from that of the stack with no layer, for an unknown cause. So the zero of these shifts is unsure by about that much, and those from the blank were mostly more negative than the measured ones.", "threshold_shift_of_all_cells_V": {"mean": -0.548, "standard_error": 0.073, "cells": 128, "mean_from_the_stack_with_no_layer": -0.284}, "r2SCAN": {"vacuum_step_hafnia_less_silica_eV": -1.607, "slab_gap_eV": 4.305, "highest_filled_state_shares": {"O": 0.94, "Si": 0.01, "Hf": 0.01, "Lu": 0.04, "Ba": 0.0}, "lowest_empty_state_shares": {"O": 0.56, "Si": 0.03, "Hf": 0.09, "Lu": 0.28, "Ba": 0.04}, "threshold_shift_V": 0.238, "largest_force_left_eV_per_angstrom": 0.085, "dopants": {"Ba": {"effective_coordination_number": 4.96, "oxygen_bond_angstrom": 2.707, "share_of_its_oxygens_on_Si": 0.45, "share_of_its_oxygens_on_Hf": 0.73}, "Lu": {"effective_coordination_number": 4.39, "oxygen_bond_angstrom": 2.157, "share_of_its_oxygens_on_Si": 0.74, "share_of_its_oxygens_on_Hf": 0.35}}, "Si_O_Si_bridges": 40, "oxygens_on_one_Si": 16, "O_O_bonds": 0}, "structure_from_the_learned_potentials": {"cell_angstrom": [10.5, 10.5, 29.0], "elements": "O O Si O O O O Si Si O O Si O O O Si O O Si Si Si O O Si O O O Si O O Si Si O O O O O Si Si O O O Si Si O O Si O O Si O O O O O O O O O Si O Si Si O O O O Si Si O O Si Hf O O O Hf Hf O O O Hf O Hf O Hf Hf O O Hf Hf O O O O Hf O O O O Hf Hf O Hf Hf O O O O O O O O O Hf Hf Hf Hf O O O O O Hf O O Hf O O O O Hf O O O Hf Hf O O O Hf O O O O Lu Ba O Lu O O Ba O Lu Lu O O Lu O O O Lu O", "tags": "1000101110101100011011011111001100111011010100010001010111100101000010001122121211112122222221222112121221121122111212221221111111121222112212211111111111111111111", "positions_angstrom": [[10.218, 2.85, 10.67], [0.514, 7.755, 7.871], [7.578, 5.099, 5.909], [5.448, 2.96, 7.264], [8.179, 9.929, 13.069], [6.96, 9.418, 5.692], [8.677, 7.43, 11.452], [1.166, 3.863, 12.978], [2.905, 0.405, 9.403], [1.35, 4.02, 5.325], [8.4, 4.822, 10.955], [0.034, 3.964, 6.309], [1.672, 1.288, 9.982], [6.258, 1.038, 11.966], [3.249, 5.728, 5.555], [6.077, 6.374, 8.163], [7.47, 6.648, 5.336], [9.61, 6.325, 9.297], [0.618, 1.556, 11.14], [3.808, 7.034, 6.319], [9.255, 3.699, 11.679], [10.074, 4.242, 12.951], [5.039, 7.69, 5.491], [7.053, 10.014, 11.862], [1.811, 5.926, 9.489], [1.559, 3.68, 14.527], [8.818, 3.166, 15.236], [4.439, 4.11, 11.166], [6.71, 7.757, 7.596], [0.316, 5.029, 7.501], [7.867, 0.678, 9.123], [7.271, 3.54, 15.594], [4.504, 6.445, 7.693], [2.979, 3.756, 7.396], [5.74, 0.22, 14.727], [3.598, 7.976, 13.932], [5.992, 3.669, 11.48], [4.164, 3.02, 8.22], [8.339, 6.329, 10.315], [10.447, 0.185, 11.571], [4.05, 3.232, 5.072], [7.402, 2.111, 9.767], [5.555, 2.891, 5.657], [2.421, 9.041, 14.181], [9.461, 0.794, 8.503], [3.743, 1.508, 8.629], [9.966, 0.881, 6.974], [3.842, 10.275, 10.495], [0.534, 10.145, 6.661], [2.902, 4.169, 5.805], [2.411, 9.718, 8.4], [6.771, 6.386, 9.683], [6.595, 4.036, 5.145], [7.073, 5.037, 16.265], [0.008, 2.388, 6.697], [7.772, 10.118, 10.372], [5.972, 8.867, 12.099], [3.977, 5.714, 11.201], [2.085, 7.632, 11.434], [0.559, 6.25, 8.512], [9.084, 4.483, 5.744], [6.941, 2.395, 11.284], [1.488, 8.949, 7.315], [4.361, 3.838, 9.575], [8.576, 0.774, 6.164], [6.12, 1.372, 5.482], [6.996, 5.216, 7.445], [7.029, 0.372, 6.418], [2.362, 6.113, 11.023], [2.605, 8.134, 6.429], [6.599, 0.377, 8.043], [6.583, 7.89, 5.972], [1.806, 2.015, 18.363], [3.005, 9.135, 20.338], [6.514, 5.518, 23.919], [1.595, 0.27, 22.113], [6.952, 2.03, 18.594], [2.706, 9.017, 22.395], [8.198, 0.292, 18.342], [9.372, 3.768, 21.915], [5.826, 3.751, 18.501], [1.754, 5.446, 18.46], [3.01, 3.734, 18.212], [9.616, 3.728, 19.781], [4.072, 2.02, 23.884], [4.021, 7.41, 19.736], [0.119, 0.266, 23.501], [4.125, 0.271, 21.919], [9.32, 2.019, 23.875], [2.709, 2.02, 22.404], [7.956, 5.517, 22.392], [9.319, 5.522, 23.871], [6.515, 9.013, 23.92], [2.956, 2.051, 20.218], [1.263, 2.018, 23.928], [5.37, 0.264, 23.504], [4.122, 3.767, 21.92], [8.13, 8.993, 20.324], [2.548, 9.769, 15.662], [6.841, 3.765, 22.113], [4.289, 3.66, 19.801], [5.369, 7.265, 23.498], [0.172, 5.765, 19.709], [5.37, 3.766, 23.505], [7.958, 2.017, 22.397], [8.385, 3.692, 18.245], [5.416, 8.941, 19.463], [1.592, 3.768, 22.114], [7.965, 9.358, 16.128], [5.46, 6.154, 19.139], [9.369, 7.266, 21.908], [6.842, 0.266, 22.11], [0.522, 3.688, 18.307], [8.172, 5.43, 20.185], [4.418, 0.027, 16.339], [0.117, 3.768, 23.503], [6.932, 9.133, 17.924], [2.706, 5.519, 22.398], [1.262, 5.52, 23.922], [9.374, 0.271, 21.913], [8.016, 7.294, 18.196], [4.12, 7.265, 21.914], [6.514, 2.014, 23.924], [4.311, 0.171, 19.744], [0.274, 1.616, 19.613], [8.277, 2.074, 20.268], [9.485, 0.091, 19.838], [5.369, 8.729, 16.677], [3.064, 5.44, 20.263], [10.431, 8.902, 19.219], [2.685, 7.201, 18.269], [0.117, 7.267, 23.495], [0.945, 1.795, 16.504], [1.589, 7.268, 22.103], [4.072, 9.016, 23.87], [7.956, 9.016, 22.39], [7.06, 5.378, 18.304], [3.724, 1.732, 15.326], [6.84, 7.267, 22.102], [1.264, 9.014, 23.92], [9.303, 7.317, 19.826], [9.321, 9.018, 23.865], [4.07, 5.52, 23.875], [0.83, 8.66, 14.03], [8.22, 2.581, 12.246], [7.75, 0.595, 15.053], [0.561, 8.342, 16.75], [5.477, 1.871, 20.05], [1.854, 1.402, 14.621], [3.685, 3.222, 12.265], [0.742, 5.793, 16.761], [6.209, 7.655, 14.538], [6.951, 2.182, 16.507], [10.035, 8.831, 12.285], [3.857, 8.803, 11.844], [1.254, 2.244, 12.54], [3.135, 0.464, 18.056], [4.92, 2.06, 13.61], [2.762, 10.288, 13.161], [5.678, 0.454, 17.944], [1.693, 5.007, 11.993], [0.078, 3.84, 16.139], [6.304, 3.359, 14.322]]}, "structure_after_r2SCAN": {"cell_angstrom": [10.5, 10.5, 29.0], "elements": "O O Si O O O O Si Si O O Si O O O Si O O Si Si Si O O Si O O O Si O O Si Si O O O O O Si Si O O O Si Si O O Si O O Si O O O O O O O O O Si O Si Si O O O O Si Si O O Si Hf O O O Hf Hf O O O Hf O Hf O Hf Hf O O Hf Hf O O O O Hf O O O O Hf Hf O Hf Hf O O O O O O O O O Hf Hf Hf Hf O O O O O Hf O O Hf O O O O Hf O O O Hf Hf O O O Hf O O O O Lu Ba O Lu O O Ba O Lu Lu O O Lu O O O Lu O", "tags": "1000101110101100011011011111001100111011010100010001010111100101000010001122121211112122222221222112121221121122111212221221111111121222112212211111111111111111111", "positions_angstrom": [[10.156, 2.901, 10.671], [0.514, 7.755, 7.871], [7.578, 5.099, 5.909], [5.448, 2.96, 7.264], [8.076, 9.916, 13.052], [6.96, 9.418, 5.692], [8.589, 7.475, 11.401], [1.13, 3.813, 12.993], [2.839, 0.447, 9.392], [1.35, 4.02, 5.325], [8.39, 4.882, 11.035], [0.034, 3.964, 6.309], [1.563, 1.334, 9.865], [6.194, 1.023, 11.922], [3.249, 5.728, 5.555], [6.077, 6.374, 8.163], [7.47, 6.648, 5.336], [9.598, 6.323, 9.295], [0.553, 1.588, 11.073], [3.808, 7.034, 6.319], [9.198, 3.706, 11.719], [10.026, 4.17, 13.027], [5.039, 7.69, 5.491], [6.974, 10.0, 11.823], [1.785, 5.864, 9.493], [1.47, 3.543, 14.544], [8.492, 2.982, 15.209], [4.415, 4.108, 11.134], [6.71, 7.757, 7.596], [0.316, 5.029, 7.501], [7.862, 0.681, 9.123], [6.936, 3.346, 15.545], [4.504, 6.445, 7.693], [2.979, 3.756, 7.396], [5.521, 0.009, 14.663], [3.446, 7.867, 13.849], [5.975, 3.706, 11.427], [4.164, 3.02, 8.22], [8.314, 6.334, 10.297], [10.37, 0.23, 11.519], [4.05, 3.232, 5.072], [7.397, 2.104, 9.779], [5.555, 2.891, 5.657], [2.234, 8.882, 14.126], [9.461, 0.794, 8.503], [3.743, 1.508, 8.629], [9.966, 0.881, 6.974], [3.683, 10.367, 10.59], [0.534, 10.145, 6.661], [2.902, 4.169, 5.805], [2.411, 9.718, 8.4], [6.746, 6.362, 9.678], [6.595, 4.036, 5.145], [6.713, 4.832, 16.216], [0.008, 2.388, 6.697], [7.739, 10.1, 10.357], [5.879, 8.859, 12.034], [3.909, 5.703, 11.217], [1.976, 7.608, 11.375], [0.559, 6.25, 8.512], [9.084, 4.483, 5.744], [6.891, 2.401, 11.286], [1.488, 8.949, 7.315], [4.362, 3.886, 9.538], [8.576, 0.774, 6.164], [6.12, 1.372, 5.482], [6.996, 5.216, 7.445], [7.029, 0.372, 6.418], [2.294, 6.076, 11.034], [2.605, 8.134, 6.429], [6.599, 0.377, 8.043], [6.583, 7.89, 5.972], [1.43, 1.801, 18.27], [2.596, 8.925, 20.258], [6.107, 5.296, 23.845], [1.188, 0.048, 22.039], [6.562, 1.826, 18.549], [2.299, 8.795, 22.32], [7.844, 0.106, 18.251], [8.965, 3.546, 21.84], [5.429, 3.543, 18.475], [1.364, 5.228, 18.394], [2.617, 3.522, 18.127], [9.217, 3.526, 19.698], [3.665, 1.798, 23.809], [3.626, 7.197, 19.667], [-0.288, 0.044, 23.426], [3.718, 0.049, 21.845], [8.913, 1.798, 23.8], [2.302, 1.798, 22.329], [7.549, 5.295, 22.317], [8.912, 5.3, 23.796], [6.108, 8.791, 23.845], [2.531, 1.844, 20.143], [0.856, 1.796, 23.853], [4.963, 0.042, 23.43], [3.715, 3.545, 21.845], [7.725, 8.778, 20.232], [2.317, 9.572, 15.618], [6.434, 3.543, 22.038], [3.871, 3.434, 19.732], [4.962, 7.043, 23.423], [-0.233, 5.547, 19.628], [4.963, 3.544, 23.43], [7.551, 1.795, 22.322], [7.975, 3.486, 18.201], [5.008, 8.724, 19.383], [1.185, 3.546, 22.039], [7.67, 9.126, 16.087], [5.067, 5.958, 19.088], [8.962, 7.044, 21.834], [6.435, 0.044, 22.035], [0.125, 3.474, 18.216], [7.77, 5.217, 20.12], [4.167, -0.151, 16.266], [-0.29, 3.546, 23.428], [6.595, 8.916, 17.879], [2.299, 5.297, 22.323], [0.854, 5.298, 23.847], [8.966, 0.049, 21.838], [7.623, 7.059, 18.124], [3.713, 7.043, 21.839], [6.108, 1.792, 23.849], [3.912, -0.053, 19.668], [-0.101, 1.357, 19.492], [7.894, 1.85, 20.203], [9.1, -0.126, 19.758], [5.072, 8.528, 16.606], [2.646, 5.214, 20.19], [10.029, 8.675, 19.134], [2.3, 6.979, 18.192], [-0.29, 7.045, 23.42], [0.604, 1.591, 16.385], [1.182, 7.046, 22.028], [3.665, 8.794, 23.795], [7.549, 8.794, 22.315], [6.656, 5.165, 18.252], [3.498, 1.544, 15.253], [6.433, 7.045, 22.028], [0.857, 8.792, 23.845], [8.904, 7.102, 19.745], [8.914, 8.796, 23.79], [3.663, 5.298, 23.8], [0.646, 8.5, 13.971], [8.155, 2.593, 12.257], [7.509, 0.414, 15.074], [0.299, 8.151, 16.675], [5.067, 1.652, 19.99], [1.63, 1.246, 14.556], [3.634, 3.171, 12.163], [0.38, 5.603, 16.684], [6.025, 7.503, 14.476], [6.583, 2.0, 16.457], [9.954, 8.844, 12.199], [3.755, 8.767, 11.802], [1.231, 2.218, 12.479], [2.8, 0.293, 17.962], [4.682, 1.838, 13.508], [2.542, 10.166, 13.136], [5.345, 0.235, 17.9], [1.619, 5.012, 12.05], [-0.202, 3.66, 16.0], [6.02, 3.17, 14.237]]}, "run_times": ["melt and quench of 2 cells with the learned potential PET-MAD, 64 runs (163 atoms): 1,997 to 6,034 s each on 4 vCPUs (AMD EPYC, Intel Xeon).", "r²SCAN relaxation, 128 runs (163 atoms): 150 to 2,032 s each on 16 vCPUs (AMD EPYC, Intel Xeon).", "HSE06 single point, 4 runs (163 atoms): 460 to 1,134 s each on 16 vCPUs (AMD EPYC, Intel Xeon)."]}